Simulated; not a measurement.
{"formula": "NaLa2PaS6", "space_group": "R3", "property": "refractive index and optical absorption", "method": {"name": "r²SCAN+rVV10 by independent particles, moved to HSE06's gap, without excitons, local fields, phonons or spin–orbit coupling", "program": "dft", "known_error": "In our tests on 54 crystals with direct gaps over 1.2 eV, it missed the refractive index measured below the gap by 3% on average, while Abbe numbers were about a quarter too high, and absorption near the edge was often only half the measured."}, "notes": ["The onsets share the error of HSE06's gap. In our three tests on gaps that end in an empty f level, HSE06 without spin–orbit coupling lay 0 to 1.1 eV above the measured optical gap.", "Coordinates of k are in the reciprocal axes of the conventional cell.", "The remaining notes are on the crystal's structure and ground state.", "Few compounds of Pa have been made, so a missing competing phase is likelier than usual.", "The gap in r²SCAN+rVV10 is typically 20 to 30% too narrow, by our tests.", "With spin–orbit coupling a gap in r²SCAN+rVV10 is usually too narrow, so it needn't be nearer the real one than the gap without."], "caution": "Some of these results are doubtful; see the notes after them.", "values": {"refractive_index_at_long_wavelengths": 2.33, "electronic_permittivity": 5.41, "refractive_index_at_589_nm": 2.46, "refractive_index_at_589_nm_by_polarisation": {"across c": 2.47, "along c": 2.44}, "birefringence_at_long_wavelengths": 0.033, "birefringence_at_589_nm": 0.033, "abbe_number": 13, "onset_of_direct_absorption_at_1_per_μm_eV": 3.39, "onset_above_band_gap_eV": 0.06, "onset_of_direct_absorption_at_10_per_μm_eV": 3.66, "direct_absorption_at_589_nm_per_μm": 0, "efficiency_of_an_ideal_solar_cell_0.5_μm_thick_by_direct_absorption_percent": 1.6}, "structure": {"cell": {"a": 7.161, "c": 18.316}, "sites": [["Na", "3a", 0, 0, 0], ["La", "3a", 0, 0, 0.212], ["La", "3a", 0, 0, 0.7212], ["Pa", "3a", 0, 0, 0.5113], ["S", "9b", 0.0066, 0.383, 0.772], ["S", "9b", 0.0448, 0.6569, 0.2702]], "relaxed_in": "r²SCAN+rVV10", "starting_structure": "a calculated one from the Alexandria database"}, "ground_state": {"method": "r²SCAN+rVV10", "program": "dft", "energy_above_hull_meV_per_atom": 79, "magnetic_order": "none"}, "notes_on_the_results": {"notes": ["Every transition is moved up by 0.96 eV, which makes the least direct gap 3.35 eV, as in HSE06. That is also its band gap, to within 0.02 eV.", "The transition across r²SCAN+rVV10's least direct gap, at the zone-boundary point k = (0.5, 0, 0.5), is weak: its Kane energy 2|p|²/m is 0.01 eV, as a mean over polarisations. The first transition at that point whose mean Kane energy is 1 eV or more lies 2.51 eV higher.", "The polarisations' onsets lie close together: their spread, from where one reaches 1 per μm to where all do, is 0.02 eV.", "Up to 10 eV, the mean ε₂, smoothed by 0.1 eV, has peaks of 6.1 at 4.0 eV, 7.4 at 6.2 eV and 6.3 at 8.1 eV.", "If p, d or f levels of Pa form a band edge, spin–orbit coupling mixes them, which can brighten a weak or forbidden transition, though not one that parity forbids. r²SCAN+rVV10 misplaces the f levels of La and Pa, so the transitions from or to them are unreliable.", "Spin–orbit coupling, which is left out, narrows the least direct gap by 0.11 eV, and may move the onsets by as much."]}, "run_times": {"this_property": ["HSE06 single point with band energies, 2 runs (10 atoms, 50 k-points): 1.7 min (bands at 2 k-points) and 2.1 min (bands at 1 k-point) on 16 vCPUs (Intel Xeon).", "r²SCAN+rVV10 single point with independent-particle optics (10 atoms, 4×4×4 k-mesh, 125 bands, k·p interpolation between the k-points): 74 s on 4 vCPUs (Intel Xeon).", "r²SCAN+rVV10 single point with independent-particle optics (10 atoms, 4×4×4 k-mesh, 1 k-point for the optics, 55 empty bands): 75 s on 4 vCPUs (Intel Xeon).", "Together these used 72 vCPU-minutes."]}}